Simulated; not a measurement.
{"molecule": "TaEtCl", "what": "How chloro(ethyl)tantalum ionises, takes up an electron and breaks into ions, in the gas", "formula": "C2H5ClTa", "ligands": {"Et": "ethyl"}, "about": "Each species is calculated as one molecule in vacuum, in its lowest form found. Molecules are chosen to fill series, and some have never been made.", "note": "TaEtCl has 2 further Ta–H contacts at a bonding distance (2.09 Å).", "series": ["The ions of MEtCl, in the gas", "The ions of TaClX, in the gas", "The ions of TaEtClₙ, in the gas", "Ions by the loss of Et from MEtCl, in the gas", "Ions by the loss of X from TaClX, in the gas", "Ions by the loss of Et from TaEtClₙ, in the gas", "Ions by the loss of Cl from MEtCl, in the gas", "Ions by the loss of Cl from TaClX, in the gas", "Ions by the loss of Cl from TaEtClₙ, in the gas"], "method": {"program": "PySCF 2.15.1, with density fitting. Our own code converges most of its orbitals, by direct minimisation, moves the atoms, and does some of its sums in a faster order.", "structures": "Relaxed in ωB97X-D3(BJ) and def2-TZVP (def2-SVP on C and H past 12 atoms), with core potentials beyond Kr, and with diffuse s and p functions for an anion. Differences of its forces gave the harmonic vibrations. Hirshfeld's charges and spins rest on spherical, spin-restricted Hartree–Fock atoms in their ground configurations, with fractional fillings.", "search": "A neutral's shapes, conformers and spins were searched with the learned potential OrbMol-v2, and then with DFT. Each ion was relaxed in its likely spins, first in def2-SVP, from the neutral's structure, from forms that the potential proposed and, with up to 8 atoms, from stretched and bent ones. It's the lowest form that any start reached, even if its bonds changed. Other isomers weren't searched for, and may lie lower. For TaEtCl, a low form with other bonds that the search had passed over was then tried in ωB97M-V. Whatever its spin, such a further form is given only if, with the shared terms, it's over 0.05 eV below the first in ωB97M-V, and below it in another functional too.", "energies": "Differences of single points on those structures, with all electrons and scalar relativity (X2C), in x2c-TZVPPall with diffuse s, p and d functions (on H, x2c-TZVPall with a diffuse s). Each electronic state is the lowest found in ωB97X-D3(BJ), and the other methods start from it. Open shells are unrestricted, and so is a singlet where that was found to lower it. The main method is ωB97M-V, whose VV10 term is added after convergence, and B2GP-PLYP is a double hybrid. Each species has the spin that is lowest in ωB97M-V, unless all three other functionals put another lower. PBE0, and r²SCAN more so, tend to spread a hole or an extra electron too widely, which makes such ions too stable. An anion counts only if it holds its electron, in ωB97M-V and at its own structure, since the energy of one that doesn't depends on the basis.", "CCSD(T)": "On BHandHLYP's determinant of the same state, in x2c-QZVPPall with diffuse s to f functions (on H, x2c-TZVPPall with diffuse s and p). The empty orbitals are cut to the natural ones with fillings over about 10⁻⁴, and MP2 adds the rest. The valence is correlated, with the outer core of groups 1 to 12 and the filled d shell of groups 13 and 14. It isn't extrapolated to a complete basis.", "shared_terms": "Every method's value includes the same spin–orbit shift, from two-component X2C with Boettger's screening, in a split-valence basis, with 30% exact and 70% non-collinear Slater exchange, whose spin part is scaled where a transition metal's spin would otherwise change. In tests that scaling itself lowered a state by up to 0.14 eV (2% of an ionisation energy), and which states had it isn't recorded. The shift can also miss much of a degenerate level's lowering, which matters most in small radicals of heavy metals. Adiabatic values and thresholds are for 0 K, with the same unscaled zero-point energies. Vertical ones have none. An affinity is positive where the anion lies below the neutral.", "neutrals_whose_search_was_refined_in_PBE0-D3(BJ)_in_dft": ["TaCl", "C2H5", "TaEt"]}, "checks_against_measurements": ["On 24 measured vertical ionisation energies of transition metals' compounds (d⁰ and d¹⁰ halides and oxides, metallocenes and two carbonyls), ωB97M-V is off by a mean of 0.22 eV (2.3%), which passes the limit of 5% that was set beforehand, as do its trends. It had no case like this one, so this counts as unchecked.", "On 23 measured adiabatic ionisation energies of transition metals' compounds (small oxides, carbonyls, Cp compounds and three monofluorides), ωB97M-V is off by a mean of 0.22 eV (2.9%), which passes the limit of 5% that was set beforehand, as do its trends. It had no case like this one, so this counts as unchecked.", "On 36 measured adiabatic electron affinities of transition metals' compounds (mostly oxides and carbonyls, with only two halides), ωB97M-V is off by a mean of 0.20 eV (9.8%), which passes the limit of 12% that was set beforehand, as do its trends. It had no case like this one, so this counts as unchecked.", "On 14 measured vertical detachment energies (two thirds of them of metal halides' closed-shell anions), ωB97M-V is off by a mean of 0.13 eV (2.7%), but that is too few to judge. It gave no value for 1 more. Its mean signed error is -2.0%, and its largest is 0.22 eV. Its differences between related molecules are 17% off, and 5 of the 5 that are clearly not zero have the right sign. The other methods' mean errors are PBE0-D3(BJ) 11.1% on 14, r²SCAN-D4 15.0% on 14, B2GP-PLYP-D3(BJ) 5.4% on 14, CCSD(T) 1.2% on 14.", "On 16 measured thresholds of dissociative ionisation (of halomethanes, three hydrides and three carbonyls), ωB97M-V is off by a mean of 0.25 eV (2.1%), which passes the limit of 3% that was set beforehand, as do its trends. It had no case like this one, so this counts as unchecked.", "Vertical affinities and the other thresholds have no check of their own."], "check_of_the_search": "120 of these molecules, of up to 25 atoms, were drawn at random and calculated again from other starts, with twice the search. Of 63 main-group ones, 59 kept their ionisation energies and adiabatic affinity within 0.05 eV (about 0.5% of an ionisation energy), and in 1 a value changed by over 0.2 eV or only one search found the ion. Of 57 with a transition metal, 54 kept their ionisation energies and adiabatic affinity within 0.05 eV (about 0.5% of an ionisation energy), and in none a value changed by over 0.2 eV or only one search found the ion.", "check_in_a_second_code": "Psi4 1.11 repeated ωB97M-V's single points for 56 small molecules drawn at random, from its own first guess and with no search for the electronic state. Of 99 adiabatic ionisation energies and affinities, 88 agree within 0.02 eV (about 0.2% of an ionisation energy, or 1% of an affinity), and 9 differ by over 0.1 eV. In 8 of those Psi4's total energies are the higher, as they would be if it stopped in a higher state. The median difference is 0.3 meV. ", "doubts": ["Some of these results are doubtful; see the notes after them."], "ionisation": {"vertical_ionisation_energy": {"eV": {"ωB97M-V": 7.34, "PBE0-D3(BJ)": 7.11, "r²SCAN-D4": 7.12, "B2GP-PLYP-D3(BJ)": 7.21, "CCSD(T)": 7.27}, "agreement": "They agree on its sign, and span 0.23 eV (3% of ωB97M-V's).", "of_which_eV": {"spin–orbit": 0.08}}, "adiabatic_ionisation_energy": {"the_ion_is": "rearranged", "eV": {"ωB97M-V": 7.03, "PBE0-D3(BJ)": 6.79, "r²SCAN-D4": 6.81, "B2GP-PLYP-D3(BJ)": 6.93, "CCSD(T)": 7.03}, "agreement": "They agree on its sign, and span 0.24 eV (3% of ωB97M-V's).", "of_which_eV": {"zero-point": 0.03, "spin–orbit": 0.13}}, "the_ion's_relaxation_from_the_neutral's_structure_in_ωB97M-V_eV": -0.4, "the_orbital_that_is_emptied_in_ωB97M-V": {"percent_on": {"Ta 6s": 49, "Ta 5d": 45}, "rms_radius_Å": 1.7, "without_that_electron_it_is_a": "triplet"}, "notes": ["TaEtCl⁺ has 1 new Ta–C contact at a bonding distance (2.47 Å) and 1 new Ta–H contact at a bonding distance (2.07 Å).", "A spectrum is unlikely to show the adiabatic value, since that form is so unlike the neutral, and a barrier may lie between them.", "In the search's def2-SVP, the lowest form with the neutral's bonds is a triplet 0.2 eV higher, which may not be a minimum."]}, "attachment": {"vertical_electron_affinity": {"eV": {"ωB97M-V": 0.73, "PBE0-D3(BJ)": 0.77, "r²SCAN-D4": 0.6, "B2GP-PLYP-D3(BJ)": 0.74, "CCSD(T)": 0.86}, "agreement": "They agree on its sign, and span 0.26 eV (36% of ωB97M-V's).", "of_which_eV": {"spin–orbit": -0.14}}, "adiabatic_electron_affinity": {"eV": {"ωB97M-V": 0.76, "PBE0-D3(BJ)": 0.71, "r²SCAN-D4": 0.53, "B2GP-PLYP-D3(BJ)": 0.75, "CCSD(T)": 0.85}, "agreement": "They agree on its sign, and span 0.32 eV (42% of ωB97M-V's).", "of_which_eV": {"zero-point": 0.02, "spin–orbit": -0.13}}, "anion's_vertical_detachment_energy": {"eV": {"ωB97M-V": 1.36, "PBE0-D3(BJ)": 1.06, "r²SCAN-D4": 0.96, "B2GP-PLYP-D3(BJ)": 1.25, "CCSD(T)": 1.34}, "agreement": "They agree on its sign, and span 0.40 eV (29% of ωB97M-V's).", "of_which_eV": {"spin–orbit": 0.05}}, "the_ion's_relaxation_from_the_neutral's_structure_in_ωB97M-V_eV": 0.0, "the_extra_electron's_orbital_in_the_relaxed_anion_in_ωB97M-V": {"percent_on": {"Ta 6s": 57, "Ta 5d": 34, "beyond the free atoms' filled and partly filled shells": 6}, "rms_radius_Å": 2.2, "without_that_electron_it_is_a": "quartet"}}, "breaking": {"a_threshold_is": "The least energy that an electron has to bring, for two parts at rest in their lowest forms. An ion can appear later than that, since no barrier or rate of breaking is calculated, and attachment happens only at the molecule's resonances, which aren't calculated either. A negative threshold means that the step gives out energy. To break a bond into neutrals or an ion pair, an electron usually has to excite the molecule first, which can take several eV more than the energy given. Only the breaks that are listed were calculated, and another, such as one within a ligand or the loss of H2 or HX, may need less.", "breaks": [{"parts": [{"species": "TaCl", "name": "tantalum monochloride", "spins": {"TaCl": "triplet", "TaCl⁺": "quartet", "TaCl⁻": "quartet"}, "in_ωB97M-V_eV": {"adiabatic ionisation energy": 7.61, "adiabatic electron affinity": 1.12}}, {"species": "C2H5", "name": "ethyl radical", "spins": {"C2H5": "doublet", "C2H5⁺": "singlet", "C2H5⁻": "singlet"}, "in_ωB97M-V_eV": {"adiabatic ionisation energy": 7.99, "adiabatic electron affinity": -0.24}}], "thresholds": [{"bond dissociation energy at 0 K": "TaEtCl → TaCl + C2H5", "eV": {"ωB97M-V": 3.17, "PBE0-D3(BJ)": 3.25, "r²SCAN-D4": 3.34, "B2GP-PLYP-D3(BJ)": 3.27, "CCSD(T)": 3.14}, "agreement": "They agree on its sign, and span 0.20 eV (6% of ωB97M-V's).", "of_which_eV": {"zero-point": -0.08, "spin–orbit": -0.19}}, {"dissociative ionisation": "e⁻ + TaEtCl → TaCl⁺ + C2H5 + 2 e⁻", "eV": {"ωB97M-V": 10.78, "PBE0-D3(BJ)": 10.52, "r²SCAN-D4": 10.5, "B2GP-PLYP-D3(BJ)": 10.69, "CCSD(T)": 10.69}, "agreement": "They agree on its sign, and span 0.28 eV (3% of ωB97M-V's).", "of_which_eV": {"zero-point": -0.07, "spin–orbit": 0.17}, "dissociation_energy_of_TaEtCl⁺_into_these_in_ωB97M-V_eV": 3.75}, {"dissociative ionisation": "e⁻ + TaEtCl → TaCl + C2H5⁺ + 2 e⁻", "eV": {"ωB97M-V": 11.16, "PBE0-D3(BJ)": 11.42, "r²SCAN-D4": 11.62, "B2GP-PLYP-D3(BJ)": 11.36, "CCSD(T)": 11.23}, "agreement": "They agree on its sign, and span 0.46 eV (4% of ωB97M-V's).", "of_which_eV": {"zero-point": -0.04, "spin–orbit": -0.19}, "dissociation_energy_of_TaEtCl⁺_into_these_in_ωB97M-V_eV": 4.13}, {"dissociative attachment": "e⁻ + TaEtCl → TaCl⁻ + C2H5", "eV": {"ωB97M-V": 2.05, "PBE0-D3(BJ)": 2.02, "r²SCAN-D4": 2.07, "B2GP-PLYP-D3(BJ)": 2.11, "CCSD(T)": 1.99}, "agreement": "They agree on its sign, and span 0.12 eV (6% of ωB97M-V's).", "of_which_eV": {"zero-point": -0.08, "spin–orbit": -0.15}, "dissociation_energy_of_TaEtCl⁻_into_these_in_ωB97M-V_eV": 2.81}, {"dissociative attachment": "e⁻ + TaEtCl → TaCl + C2H5⁻", "eV": {"ωB97M-V": 3.41, "PBE0-D3(BJ)": 3.64, "r²SCAN-D4": 3.78, "B2GP-PLYP-D3(BJ)": 3.61, "CCSD(T)": 3.36}, "agreement": "They agree on its sign, and span 0.42 eV (12% of ωB97M-V's).", "of_which_eV": {"zero-point": -0.12, "spin–orbit": -0.19}, "dissociation_energy_of_TaEtCl⁻_into_these_in_ωB97M-V_eV": 4.18}, {"ion pair": "e⁻ + TaEtCl → TaCl⁻ + C2H5⁺ + e⁻", "eV": {"ωB97M-V": 10.04, "PBE0-D3(BJ)": 10.19, "r²SCAN-D4": 10.36, "B2GP-PLYP-D3(BJ)": 10.2, "CCSD(T)": 10.08}, "agreement": "They agree on its sign, and span 0.32 eV (3% of ωB97M-V's).", "of_which_eV": {"zero-point": -0.05, "spin–orbit": -0.15}}]}, {"parts": [{"species": "TaEt", "name": "ethyltantalum", "spins": {"TaEt": "triplet", "TaEt⁺": "quartet", "TaEt⁻": "quartet"}, "in_ωB97M-V_eV": {"adiabatic ionisation energy, to TaEt⁺ (rearranged)": 6.71, "adiabatic electron affinity": 0.47}, "notes": ["TaEt⁺ has 1 new Ta–C contact at a bonding distance (2.53 Å) and 1 new Ta–H contact at a bonding distance (2.18 Å).", "In the search's def2-SVP, the lowest form with the neutral's bonds is a quartet 0.1 eV higher, which may not be a minimum."]}, {"species": "Cl", "name": "chlorine atom", "spins": {"Cl": "doublet", "Cl⁺": "triplet", "Cl⁻": "singlet"}, "in_ωB97M-V_eV": {"adiabatic ionisation energy": 12.99, "adiabatic electron affinity": 3.59}}], "thresholds": [{"bond dissociation energy at 0 K": "TaEtCl → TaEt + Cl", "eV": {"ωB97M-V": 5.19, "PBE0-D3(BJ)": 5.24, "r²SCAN-D4": 5.47, "B2GP-PLYP-D3(BJ)": 5.21, "CCSD(T)": 5.14}, "agreement": "They agree on its sign, and span 0.33 eV (6% of ωB97M-V's).", "of_which_eV": {"zero-point": -0.02, "spin–orbit": -0.1}}, {"dissociative ionisation": "e⁻ + TaEtCl → TaEt⁺ (rearranged) + Cl + 2 e⁻", "eV": {"ωB97M-V": 11.9, "PBE0-D3(BJ)": 11.61, "r²SCAN-D4": 11.74, "B2GP-PLYP-D3(BJ)": 11.81, "CCSD(T)": 11.86}, "agreement": "They agree on its sign, and span 0.29 eV (2% of ωB97M-V's).", "of_which_eV": {"zero-point": -0.01, "spin–orbit": 0.1}, "dissociation_energy_of_TaEtCl⁺_into_these_in_ωB97M-V_eV": 4.87}, {"dissociative ionisation": "e⁻ + TaEtCl → TaEt + Cl⁺ + 2 e⁻", "eV": {"ωB97M-V": 18.18, "PBE0-D3(BJ)": 18.22, "r²SCAN-D4": 18.49, "B2GP-PLYP-D3(BJ)": 18.09, "CCSD(T)": 18.04}, "agreement": "They agree on its sign, and span 0.45 eV (2% of ωB97M-V's).", "of_which_eV": {"zero-point": -0.02, "spin–orbit": -0.08}, "dissociation_energy_of_TaEtCl⁺_into_these_in_ωB97M-V_eV": 11.15}, {"dissociative attachment": "e⁻ + TaEtCl → TaEt⁻ + Cl", "eV": {"ωB97M-V": 4.73, "PBE0-D3(BJ)": 4.6, "r²SCAN-D4": 4.76, "B2GP-PLYP-D3(BJ)": 4.8, "CCSD(T)": 4.53}, "agreement": "They agree on its sign, and span 0.27 eV (6% of ωB97M-V's).", "of_which_eV": {"zero-point": -0.05, "spin–orbit": -0.09}, "dissociation_energy_of_TaEtCl⁻_into_these_in_ωB97M-V_eV": 5.49}, {"dissociative attachment": "e⁻ + TaEtCl → TaEt + Cl⁻", "eV": {"ωB97M-V": 1.61, "PBE0-D3(BJ)": 1.72, "r²SCAN-D4": 1.9, "B2GP-PLYP-D3(BJ)": 1.7, "CCSD(T)": 1.62}, "agreement": "They agree on its sign, and span 0.29 eV (18% of ωB97M-V's).", "of_which_eV": {"zero-point": -0.02, "spin–orbit": -0.06}, "dissociation_energy_of_TaEtCl⁻_into_these_in_ωB97M-V_eV": 2.37}, {"ion pair": "e⁻ + TaEtCl → TaEt⁺ (rearranged) + Cl⁻ + e⁻", "eV": {"ωB97M-V": 8.31, "PBE0-D3(BJ)": 8.09, "r²SCAN-D4": 8.16, "B2GP-PLYP-D3(BJ)": 8.3, "CCSD(T)": 8.33}, "agreement": "They agree on its sign, and span 0.24 eV (3% of ωB97M-V's).", "of_which_eV": {"zero-point": -0.01, "spin–orbit": 0.14}}]}], "notes": ["In ωB97M-V the lowest dissociative ionisation here is e⁻ + TaEtCl → TaCl⁺ + C2H5 + 2 e⁻, at 10.78 eV. It's the lowest in the other methods too.", "In ωB97M-V the lowest dissociative attachment here is e⁻ + TaEtCl → TaEt + Cl⁻, at 1.61 eV. It's the lowest in the other methods too."]}, "structures": [{"species": "TaEtCl", "spin": "doublet", "⟨S²⟩_in_ωB97M-V": 0.81, "spins_relaxed": ["doublet", "quartet"], "electronic_energies_of_other_low_spins_over_this_one_eV": {"quartet": {"ωB97M-V": 0.21, "PBE0-D3(BJ)": -0.05, "r²SCAN-D4": 0.01, "B2GP-PLYP-D3(BJ)": 0.15}}, "starts_relaxed": {"by the learned potential": 50, "by DFT": 3}, "in_ωB97X-D3(BJ)": {"parts": [{"part": "Ta", "count": 1, "Hirshfeld_charge_e": 0.26, "Hirshfeld_spin": 0.97}, {"part": "Et", "count": 1, "distances_Å": {"Ta–C": 1.985}, "Hirshfeld_charge_e": -0.06, "Hirshfeld_spin": 0.02}, {"part": "Cl", "count": 1, "distances_Å": {"Ta–Cl": 2.288}, "Hirshfeld_charge_e": -0.2, "Hirshfeld_spin": 0.01}], "angles_degrees": {"C–Ta–Cl": [147]}, "zero_point_energy_eV": 1.725, "atoms_Å": "Ta 0.000 0.000 0.000; C -3.435 0.038 0.217; C -1.959 -0.245 0.212; H -3.647 0.878 0.882; H -3.759 0.318 -0.787; H -4.031 -0.818 0.545; H -1.687 -1.152 -0.451; H -1.570 -0.576 1.250; Cl 1.717 1.396 -0.584"}}, {"species": "TaEtCl⁺", "spin": "triplet", "⟨S²⟩_in_ωB97M-V": 2.01, "spins_relaxed": ["singlet", "triplet"], "electronic_energies_of_other_low_spins_over_this_one_eV": {"singlet": {"ωB97M-V": 0.1, "PBE0-D3(BJ)": 0.17, "r²SCAN-D4": 0.15, "B2GP-PLYP-D3(BJ)": 0.14, "note": "This is a mixture of spins (⟨S²⟩ is 0.88 in ωB97M-V), so the pure singlet's gap may differ much. It's probably about twice as large."}}, "starts_relaxed": {"by the learned potential": 40, "by DFT": 4}, "in_ωB97X-D3(BJ)": {"parts": [{"part": "Ta", "count": 1, "Hirshfeld_charge_e": 0.81, "Hirshfeld_spin": 1.83}, {"part": "Et", "count": 1, "distances_Å": {"Ta–C": 2.07}, "Hirshfeld_charge_e": 0.2, "Hirshfeld_spin": 0.13}, {"part": "Cl", "count": 1, "distances_Å": {"Ta–Cl": 2.212}, "Hirshfeld_charge_e": -0.01, "Hirshfeld_spin": 0.04}], "angles_degrees": {"C–Ta–Cl": [115]}, "zero_point_energy_eV": 1.752, "atoms_Å": "Ta 0.000 0.000 0.000; C 2.166 -0.992 -0.642; C 0.901 -1.145 -1.471; H 2.000 -0.402 0.339; H 2.958 -0.420 -1.126; H 2.551 -1.930 -0.246; H 0.566 -2.169 -1.627; H 0.923 -0.603 -2.424; Cl -1.827 -0.871 0.891"}}, {"species": "TaEtCl⁻", "spin": "triplet", "⟨S²⟩_in_ωB97M-V": 2.03, "spins_relaxed": ["singlet", "triplet", "quintet"], "electronic_energies_of_other_low_spins_over_this_one_eV": {"singlet": {"ωB97M-V": 0.22, "PBE0-D3(BJ)": 0.09, "r²SCAN-D4": -0.21, "B2GP-PLYP-D3(BJ)": 0.1, "note": "This is a mixture of spins (⟨S²⟩ is 1.00 in ωB97M-V), so the pure singlet's gap may differ much. It's probably about twice as large."}}, "starts_relaxed": {"by the learned potential": 60, "by DFT": 7}, "in_ωB97X-D3(BJ)": {"parts": [{"part": "Ta", "count": 1, "Hirshfeld_charge_e": -0.25, "Hirshfeld_spin": 1.95}, {"part": "Et", "count": 1, "distances_Å": {"Ta–C": 2.158}, "Hirshfeld_charge_e": -0.38, "Hirshfeld_spin": 0.03}, {"part": "Cl", "count": 1, "distances_Å": {"Ta–Cl": 2.379}, "Hirshfeld_charge_e": -0.36, "Hirshfeld_spin": 0.02}], "angles_degrees": {"C–Ta–Cl": [158]}, "zero_point_energy_eV": 1.704, "atoms_Å": "Ta 0.000 0.000 0.000; C -3.370 -0.024 0.181; C -2.014 -0.706 0.318; H -3.432 0.851 0.836; H -3.518 0.339 -0.841; H -4.222 -0.676 0.424; H -1.948 -1.607 -0.333; H -1.863 -1.096 1.350; Cl 1.729 1.541 -0.547"}}], "notes_on_the_results": {"doubts": ["The methods disagree on the spin of TaEtCl: the quartet is lower in PBE0-D3(BJ), by up to 0.05 eV. The relaxed TaEtCl is taken as the doublet in every method.", "In the reference determinant of CCSD(T), TaEtCl is a mixture of spins (⟨S²⟩ is 1.05, against 0.75 for a pure doublet), which makes CCSD(T) less sure.", "The methods disagree on the spin of TaEtCl⁻: the singlet is lower in r²SCAN-D4, by up to 0.21 eV. The relaxed TaEtCl⁻ is taken as the triplet in every method.", "The methods disagree on the spin of TaCl: the quintet is lower in PBE0-D3(BJ) and r²SCAN-D4, by up to 0.22 eV. The relaxed TaCl is taken as the triplet in every method.", "In the reference determinant of B2GP-PLYP-D3(BJ), TaCl is a mixture of spins (⟨S²⟩ is 2.36, against 2.00 for a pure triplet), which makes B2GP-PLYP-D3(BJ) less sure.", "In r²SCAN-D4 the vertical affinity is above the adiabatic one, by up to 0.10 eV in electronic energy, which a method's own lowest structures and states couldn't give. These are single points on ωB97X-D3(BJ)'s, so at least one of the two values is poor there."]}, "run_times": ["search over shapes, conformers and spins, with the learned potential OrbMol-v2 (9 atoms): 44 s on 4 vCPUs (AMD EPYC).", "ωB97X-D3(BJ) relaxations of a neutral species, with its vibrations, and its single points in four functionals and with spin–orbit coupling, and its ions at that structure, its Hartree–Fock orbitals and its dipole in small fields, in PySCF, 5 runs (1 to 9 atoms): 20 to 2,251 s each on 4 vCPUs (AMD EPYC).", "CCSD(T) in a quadruple-zeta basis, in PySCF, 6 runs (9 atoms): 526 to 979 s each on 16 vCPUs (AMD EPYC, Intel Xeon).", "search over the ions' shapes, conformers and spins, with the learned potential OrbMol-v2, 3 runs (7 to 9 atoms): 22 to 46 s each on 4 vCPUs (AMD EPYC, Intel Xeon).", "ωB97X-D3(BJ) relaxations of a cation, with its vibrations, and its single points in four functionals and with spin–orbit coupling, in PySCF, 5 runs (1 to 9 atoms): 14 to 1,134 s each on 4 vCPUs (AMD EPYC, Intel Xeon).", "ωB97X-D3(BJ) relaxations of an anion, with its vibrations, and its single points in four functionals and with spin–orbit coupling, in PySCF, 5 runs (1 to 9 atoms): 13 to 2,321 s each on 4 vCPUs (AMD EPYC, Intel Xeon).", "ωB97X-D3(BJ) relaxations of a neutral species, with a single point in ωB97M-V, in PySCF (9 atoms): 76 s on 4 vCPUs (AMD EPYC).", "CCSD(T) in a quadruple-zeta basis, in PySCF, 9 runs (1 to 7 atoms): 6 to 327 s each on 4 vCPUs (AMD EPYC).", "CCSD(T) in a quadruple-zeta basis, in PySCF, 3 runs (8 atoms): 251 to 1,389 s each on 8 vCPUs (AMD EPYC)."]}